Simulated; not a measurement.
{"formula": "Bi2N2Se3", "space_group": "P-1", "property": "point defect", "of": {"defect": "Bi vacancy"}, "method": {"name": "r²SCAN+rVV10 supercell at one k-point, searched from several starting structures in PBEsol, corrected for its size, and set against HSE06's band edges", "program": "VASP 6.6.1, with our DFT code for the band edges and the permittivity, and pydefect 0.10.1 for the correction"}, "notes": ["The remaining notes are on the crystal's structure and ground state.", "The ground state's two gaps alone don't show whether spin–orbit coupling has inverted the bands.", "Without spin–orbit coupling, the gap in r²SCAN+rVV10 of a compound of Pb, Bi or Po can be far wider than the real one, as it is in PbTe and Bi₂Te₃.", "With spin–orbit coupling a gap in r²SCAN+rVV10 is usually too narrow, unless the bands are inverted, so it needn't be nearer the real one than the gap without."], "caution": "Some of these results are doubtful; see the notes after them.", "structure": {"cell": {"a": 4.153, "b": 7.114, "c": 7.87, "alpha": 79.33, "beta": 61.7, "gamma": 73.01}, "sites": [["Bi", "2i", 0.4605, 0.2881, 0.8834], ["N", "2i", 0.4584, 0.952, 0.471], ["Se", "1a", 0, 0, 0], ["Se", "2i", 0.0693, 0.4289, 0.2404]], "relaxed_in": "r²SCAN+rVV10", "starting_structure": "a calculated one from the Alexandria database"}, "values": {"stable_charges": null, "transition_levels": null, "formation_energy_with_fermi_level_at_valence_band_top_eV": null, "formation_energy_with_fermi_level_in_mid_gap_eV": null}, "ground_state": {"method": "r²SCAN+rVV10", "program": "our DFT code", "energy_above_hull_meV_per_atom": 103, "magnetic_order": "none"}, "notes_on_the_results": {"notes": ["Charges from +3 to −1 were calculated, in a supercell of 49 atoms whose images lie 11.1 Å apart. There, at one mean-value k-point, away from Γ, VASP relaxed nine defect structures with PBEsol, and then, with r²SCAN+rVV10, the best at each charge that the defect held. A relaxation stops, often at its first step in the second functional, once it is predicted to gain under 4 meV more in the first or 8 meV in the second, and that gain is counted. One that runs out of steps may have up to 50 meV left. The size correction (after Kumagai and Oba) uses a static permittivity taken as 5 to over 200 by axis. In our DFT code's perturbation theory with r²SCAN a polar vibration is too near zero in frequency to fix the permittivity, and that vibration is taken as real and very soft.", "The band edges are HSE06's, by our DFT code, 1.3 eV apart. Aligned by the mean electrostatic potential, HSE06's valence-band top lies 0.20 eV below r²SCAN+rVV10's, and its conduction-band bottom 0.10 eV above r²SCAN+rVV10's, whose gap is 0.97 eV with the supercell's settings. These values leave out spin–orbit coupling, which narrows the ground state's gap by 0.86 eV. Unless it is said below, a deep level stays put while those edges move, so its depth changes by that edge's shift.", "The defect's levels aren't settled, since at a charge of +3, +1 and −1 the whole cell rearranged.", "These further numbers aren't settled. States at a charge of +3, +1 and −1 aren't counted, since the whole cell rearranged. If they are counted, then by r²SCAN+rVV10's own states, at +3, +1 and −1, (+3/−1) lies 0.55 eV above the valence-band top, and the uncounted state at a charge of +1 misses being stable by 0.24 eV. The formation energy in mid-gap is then 0.66 eV, under the conditions of growth that favour the defect most.", "The remaining notes are on the crystal's structure and ground state.", "The crystal's relaxation moved far from the starting structure."], "on_the_method": {"known_error": "This sort of defect wasn't checked systematically, but donors' levels deeper than 0.1 eV were 0.4 eV from measured ones on average, and anion vacancies' 0.6 eV; formation energies were 0.5 eV off for Schottky and Frenkel pairs, nearly all in halides, and a like calculation of neutral oxygen vacancies was 0.8 eV off."}}, "run_times": {"this_property": ["Our DFT code, r²SCAN single point, 2 runs (7 atoms): 8 s (48 k-points) and 18 s (192 k-points) on 4 vCPUs (AMD EPYC).", "Our DFT code, r²SCAN single point with band energies (7 atoms, 128 k-points, bands at 334 k-points): 10 s on 16 vCPUs (AMD EPYC).", "Our DFT code, r²SCAN single point with band energies, 2 runs (7 atoms): 15 s (128 k-points, bands at 30 k-points) and 16 s (112 k-points, bands at 4 k-points) on 4 vCPUs (AMD EPYC).", "Our DFT code, HSE06 single point with band energies (7 atoms, 84 k-points, bands at 4 k-points): 96 s on 16 vCPUs (AMD EPYC).", "Our DFT code, r²SCAN DFPT Γ-point phonons, permittivity and Born charges with their ground state (7 atoms, 128 k-points, 363-point k-mesh for the density and further k-points of its own for the field's response): 1.8 min on 16 vCPUs (AMD EPYC).", "Our DFT code, r²SCAN DFPT Γ-point phonons with their ground state (7 atoms, 480 k-points): 87 s on 16 vCPUs (AMD EPYC).", "pydefect, finite-size charge corrections, 15 runs: 2 to 3 s each on 4 vCPUs (Intel Xeon), summing to 35 s.", "Its runs, timed or not, include those on the perfect crystal, and any on an element, but not those behind its hull of competing phases."]}}